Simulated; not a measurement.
{"formula": "CaSb2", "space_group": "Pnma", "property": "relaxed structure and formation energy", "method": {"name": "r²SCAN+rVV10", "program": "dft"}, "notes": ["A learned potential took the relaxation's first steps, and DFT finished it. No distortion of lower symmetry was looked for, except any that an order of spins or orbitals brings, so the crystal may be unstable against one.", "The states at the Fermi level are averaged over about 0.1 eV.", "A label such as Sb1 counts that element's sites, in the structure's order.", "The formation energy is relative to fcc Ca and rhombohedral Sb."], "structure": {"cell": {"a": 7.484, "b": 4.169, "c": 11.116}, "sites": [["Ca", "4c", 0.1873, 0.25, 0.1181], ["Sb", "4c", 0.1303, 0.25, 0.4173], ["Sb", "4c", 0.145, 0.25, 0.8168]], "relaxed_in": "r²SCAN+rVV10", "before_relaxation": {"source": "a calculated one from the Alexandria database", "space_group": "Pnma", "cell": {"a": 7.534, "b": 4.219, "c": 11.141}, "sites": [["Ca", "4c", 0.1825, 0.25, 0.1151], ["Sb", "4c", 0.1273, 0.25, 0.4158], ["Sb", "4c", 0.1452, 0.25, 0.8121]]}}, "values": {"formation_energy_eV_per_atom": -0.728, "energy_above_hull_meV_per_atom": 3, "cohesive_energy_eV_per_atom": 3.33, "band_gap_eV": 0.0, "states_at_fermi_level_per_eV_per_atom": 0.17, "unenhanced_sommerfeld_coefficient_mJ_per_K2_per_mol_of_atoms": 0.4, "density_g_per_cm3": 5.43, "volume_Å3_per_atom": 28.9, "magnetic_order": "none", "formation_energy_with_spin_orbit_eV_per_atom": -0.729, "band_gap_with_spin_orbit_eV": 0.0, "states_at_fermi_level_with_spin_orbit_per_eV_per_atom": 0.18, "dimensions_of_bonding": 3, "is_polar": false, "nearest_neighbours_Å": {"Sb–Sb": 2.9, "Ca–Sb": 3.29}, "neighbours": {"Ca": "9 Sb at 3.29 to 3.36 Å", "Sb1": "4 Sb (2 at 2.90 and 2 at 3.40 Å, the nearest two 92° apart) and 4 Ca (1 at 3.34 and 3 at 3.35 Å)", "Sb2": "2 Sb at 2.90 Å (92° apart) and 5 Ca (2 at 3.29, 2 at 3.32 and 1 at 3.36 Å)"}, "lowest_mixture_of_other_formulas": [{"formula": "Ca2Sb3", "space_group": "P2_1/c", "share_of_atoms": 0.833, "formation_energy_eV_per_atom": -0.878, "structure_is_by_analogy": true}, {"formula": "Sb", "share_of_atoms": 0.167}], "energy_above_that_mixture_meV_per_atom": 3}, "measured": ["Measured on CaSb2 (P21/m): Sommerfeld coefficient 0.593 mJ/(K² mol of atoms) (from 0.55 to 4 K, by heat capacity, on a single crystal).", "Measured on CaSb2 (P21/m): band gap 0 eV (a metal, no gap)."], "notes_on_the_results": {"notes": ["The values with spin–orbit coupling rest on a further run, with no atom moved. All the others leave it out. The coupling's change in the states at the Fermi level is only rough, above all near a band's edge, since its tetrahedra aren't corrected for the bands' curvature.", "The hull is built from a list of measured and predicted phases of these elements, in the same method. Most of those were relaxed by a learned potential and then loosely by DFT, which in a few left the potential's cell as it was. Where a further search of such a phase's structure and magnetic order ended lower and lowers the hull, that result counts.", "Another structure of this formula, in space group P2_1/m, lies 4 meV per atom below the crystal, which counts as a tie, and its volume is about 2% smaller.", "No moments survive from a start with parallel spins.", "It has no gap, as the valence and conduction bands overlap, by at least 0.40 eV.", "With spin–orbit coupling it has no gap, as the valence and conduction bands overlap by at least 0.33 eV. Without it there is none, as they overlap by at least 0.40 eV. The two overlaps come from different k-points, so a change in them needn't all be the coupling's."], "on_the_method": {"known_error": "On compounds with a large volume per atom in our tests, it missed measured formation enthalpies by 0.06 eV per atom and volumes by 1.7% on average. Its competing phases and elements may have used any of our builds. Put on one zero, their energies agreed within 0.13 meV per atom in nine of ten, but about one magnetic run in fifty ended in another state."}}, "run_times": {"relaxation_and_ground_state": ["The learned potential PET-MAD, first guess at the structure, which DFT may not use (12 atoms): 14 s on 4 vCPUs (AMD EPYC).", "r²SCAN+rVV10 single point, 2 runs (12 atoms): 29 s (30 k-points, spin-polarised) and 36 s (120 k-points, light settings) on 4 vCPUs (Intel Xeon).", "r²SCAN+rVV10 single point, 2 runs (12 atoms): 10 s (120 k-points, spin-polarised, light settings) and 18 s (270 k-points) on 16 vCPUs (Intel Xeon).", "r²SCAN+rVV10 relaxation (12 atoms, 120 k-points, 7 steps): 21 s on 16 vCPUs (Intel Xeon).", "r²SCAN+rVV10 single point with band energies, 4 runs (12 atoms, 144 k-points): from 15 s (bands at 32 k-points) to 43 s (bands at 377 k-points) on 16 vCPUs (Intel Xeon), summing to 94 s.", "r²SCAN+rVV10 single point with density of states (12 atoms, 72 k-points, 576-point k-mesh for the density of states): 24 s on 16 vCPUs (Intel Xeon).", "r²SCAN+rVV10+SOC single point with density of states (12 atoms, 72 k-points, 576-point k-mesh for the density of states): 73 s on 16 vCPUs (Intel Xeon).", "r²SCAN+rVV10+SOC single point with band energies (12 atoms, 72 k-points, bands at 16 k-points): 23 s on 16 vCPUs (Intel Xeon).", "Together these used 75 vCPU-minutes."]}}